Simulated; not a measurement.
{"formula": "V3Ir", "space_group": "Pm-3n", "property": "relaxed structure and ground state", "method": {"name": "r²SCAN", "program": "VASP 6.6.1", "in_general": "The crystal is relaxed with density functional theory in VASP, a plane-wave PAW code, using r²SCAN, a meta-GGA functional, with spin. DFT starts from a learned potential's guess (PET-MAD or PET-OMat) where that lies near the starting structure, and from the starting structure too where the guess goes far. A few collinear magnetic orders are tried wherever a moment survives, and the relaxation keeps the starting symmetry unless such an order lowers it. All this is at 0 K, for perfectly ordered crystals, without zero-point energy, spin–orbit coupling, a Hubbard U or long-range dispersion forces. VASP gives the energies, forces and stresses, and our own optimiser moves the atoms and the cell, with the stress corrected for the finite cutoff."}, "values": {"volume_Å3_per_atom": 13.45, "density_g_per_cm3": 10.65, "formation_energy_eV_per_atom": -0.567, "cohesive_energy_eV_per_atom": 5.82, "band_gap_eV": 0.0, "magnetic_order": "none"}, "structure": {"cell": {"a": 4.756}, "sites": [["V", "6c", 0.25, 0, 0.5], ["Ir", "2a", 0, 0, 0]], "relaxed_in": "r²SCAN", "starting_structure": "a measured one from the Crystallography Open Database", "before_relaxation": {"space_group": "Pm-3n", "cell": {"a": 4.786}, "sites": [["V", "6c", 0.25, 0, 0.5], ["Ir", "2a", 0, 0, 0]]}}, "measured": ["Measured at an unlisted temperature: a = 4.786 Å (Giessen et al., Journal of the Less-Common Metals 13, 62, 1967; COD 1523683). The relaxed volume is 1.9% smaller."], "notes_on_the_results": {"notes": ["Relaxed V₃Ir: space group Pm-3n, 8 atoms in the primitive cell, 13.45 Å³ per atom, 10.65 g/cm³", "Neighbours: V has 10 V (2 at 2.38 and 8 at 2.91 Å) and 4 Ir at 2.66 Å. Ir has 12 V at 2.66 Å [icosahedron].", "Formation energy: −0.567 eV per atom, from bcc V (space group Im-3m) and fcc Ir (space group Fm-3m).", "Cohesive energy: 5.82 eV per atom, from free atoms. The elements' own are V 4.65, Ir 7.09. These all leave out spin–orbit coupling, which usually lowers a free atom's energy more than a bound one's, and so would probably lower the crystal's cohesive energy by up to about 0.21 eV per atom.", "Magnetism: no moments. No lower state came from starting with parallel or opposed spins.", "Band gap (r²SCAN): none, so it is a metal. The density of states at the Fermi level, averaged over about 0.1 eV, is 0.45 per eV per atom."]}, "run_times": {"this_calculation": ["VASP, r²SCAN single point, 8 runs: from 2.1 min (8 atoms, 256 k-points, light settings) to 34 min (16 atoms, 128 k-points, spin-polarised, light settings) on 4 vCPUs (Intel Xeon), summing to 59 min.", "VASP, r²SCAN single point, 2 runs (16 atoms, 128 k-points, spin-polarised, light settings): 11 min each on 16 vCPUs (Intel Xeon).", "The learned potential PET-OMat, finite-difference Hessian to precondition DFT's relaxation (8 atoms): 12 s on 4 vCPUs (AMD EPYC).", "VASP, r²SCAN relaxation (8 atoms, 256 k-points, 2 steps): 3.9 min on 4 vCPUs (Intel Xeon).", "VASP, r²SCAN single point with band energies (8 atoms, 500 k-points, bands at 72 k-points): 12 min on 4 vCPUs (Intel Xeon).", "Together these used 11 vCPU-hours."]}}